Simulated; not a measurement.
{"formula": "Ni2SiO4", "space_group": "Fd-3m", "property": "core-level shift in X-ray photoemission", "of": {"line": "Si 2p", "reference": "silicon, in space group 227"}, "method": {"name": "r²SCAN without a U or spin–orbit coupling, with a core electron taken out of one atom in a supercell of 112 atoms, and the valence electrons relaxed (ΔSCF). Our own script subtracts the reference crystal's result", "program": "VASP 6.6.1, with our DFT code and pydefect 0.10.1 for a charged supercell's images", "known_error": "Our only tests on magnets were ten lines of Fe, Co, Ni, NiO, Co₃Sn₂S₂, CuBi₂O₄ and VN (to which r²SCAN gives moments), of which divalent Cu's lay 1.5 eV below the measured one, and the others from 0.7 below to 0.4 above, while in ionic oxides without moments most lines were about 1 eV too high."}, "notes": ["The hole leaves the supercell charged. The screening part includes a correction of +0.49 eV for its periodic images, with the electrons' permittivity of 4.2 that our DFT code gives in PBEsol+U.", "Where Si is bonded to oxygen or fluorine, as here, its line is less sure than usual. In our tests on oxides, a second code's shifts differed from VASP's by 0.3 to 0.5 eV.", "Counted from the valence band's top, as the known error's measurements of such crystals are too, a shift tells as much of that top as of the atom's charge. Counted from the Fermi level, as most spectra are, the line would lie higher by up to that top's real distance from the conduction band. The top is r²SCAN's, whose error differs between kinds of state, so a small shift between two crystals with unlike tops may be the functional's.", "The reference is counted from its valence band's top, so the shift is higher than it would be from its Fermi level, by up to its gap. The reference's hole is corrected for its periodic images, and that is subtracted with it.", "A positive shift is a higher binding energy than the reference's. The initial-state part is from the level's depth in the ground state, and the screening part is positive where the hole is screened less well than in the reference. Satellites, vibrations and surfaces are left out.", "The level's depth is from the crystal's own cell, and the screening part from two runs of the supercell with the same settings, with the hole and without. There the hole's atom is a species of its own, and the others may have softer PAW files.", "The reference was calculated at its measured structure.", "The remaining notes are on the crystal's structure and ground state.", "The measured crystal that matches it was made under high pressure, and may be only metastable at normal pressure.", "In our tests on oxides of divalent Mn or Ni, the gap in r²SCAN with a U was mostly too narrow, by up to 1.8 eV.", "r²SCAN+U can choose the wrong magnetic order, or give one to a crystal that really has none."], "values": {"binding_energy_from_the_valence_band_top_eV": 100.61, "binding_energy_shift_eV": 1.82, "initial_state_part_eV": 0.1, "screening_part_eV": 1.72, "counted_from": "the valence band's top", "reference_counted_from": "the valence band's top"}, "structure": {"origin_choice": 2, "cell": {"a": 8.057}, "sites": [["Ni", "16c", 0, 0, 0], ["Si", "8b", 0.375, 0.375, 0.375], ["O", "32e", 0.2563, 0.2563, 0.2563]], "relaxed_in": "r²SCAN+U (U = 2.4 eV on Ni)", "starting_structure": "a measured one from the Crystallography Open Database"}, "ground_state": {"method": "r²SCAN+U", "program": "our DFT code", "energy_above_hull_meV_per_atom": 0, "magnetic_order": "antiferromagnetic"}, "notes_on_the_results": {"notes": ["The spins were started in the crystal's antiferromagnetic order, but without its U. The reference, silicon, is calculated with no moments allowed, so any shift includes what the moments themselves do."]}, "run_times": {"this_property": ["Our DFT code, PBEsol+U DFPT permittivity and Born charges with their ground state (28 atoms, 72 k-points, spin-polarised): 4.4 min on 16 vCPUs (AMD EPYC).", "pydefect, image-charge correction, 2 runs: 1 to 2 s each on 4 vCPUs.", "Our DFT code, r²SCAN DFPT permittivity and Born charges with their ground state (2 atoms, 9×9×9 k-mesh, 10×10×10 k-mesh for the field's response in a reduced basis): 9 s on 4 vCPUs (Intel Xeon).", "Its runs, timed or not, include those on its reference."]}}